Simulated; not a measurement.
{"formula": "Na2AgUSe4", "space_group": "P2/m", "property": "orbital make-up of the electronic states", "method": {"name": "r²SCAN+rVV10, with Löwdin's projections of the states", "program": "our DFT code", "known_error": "In our tests on 61 crystals, our DFT code and VASP agreed within 0.05 eV on a centre and 1 point on a share nine times in ten, but another choice of orbitals often changes a share by 10 to 60% of itself, and typically moves a centre by 0.1 eV, or by 0.3 for an early metal's d and 0.7 for a metal's p."}, "notes": ["Our DFT code projects the states on free atoms' orbitals, made orthogonal by Löwdin's method, and our own script averages over energy, so counts and shares are approximate.", "A shell's centre is the mean energy of the middle 80% of its filled states, over all its element's atoms, and its marks are the means around their 10% and 90% points. Its count includes its share of the bonds, so a formally empty shell has one too.", "Energies are from the Fermi level, and states are counted down to −12 eV, or −17 for U 6d and Se 4p. A shell may have gaps between its marks, so its centre is a mean and needn't be a level. Weight in a distant band can pull a mark far out, and the centre too.", "In reality the 5f states of U are much changed by spin–orbit coupling and by correlation, which are left out, so their figures are only a rough guide.", "Densities of states are of both spins, and are converged to about 5%, except beside narrow peaks and in dips. Those at the Fermi level are averaged over about 0.1 eV, so beside a steep edge they take in its tail.", "The rest of the states lies in shells that aren't named, such as most elements' outer s, or in no orbital, as between the atoms. Most metals' empty p shells aren't projected on, so their neighbours' counts and shares take in part of that weight.", "The d shell of U is wide enough to take in part of the neighbours' states, so its weight in the filled states and at the Fermi level can be too high.", "These states are calculated without spin–orbit coupling, which would split Se 4p.", "The remaining notes are on the crystal's structure and ground state.", "A partly filled 5f shell has several states in r²SCAN, and a calculation can end in one that is up to 0.1 eV per atom above the lowest, with another gap and another ranking of the magnetic orders.", "The ground state's moments on uranium are the spins alone, without the orbital moments that spin–orbit coupling brings. The real moments on uranium, and their order, may be quite different, or they may vanish.", "r²SCAN puts the filled 5f levels of uranium too high and the empty ones too low, which can close a gap.", "r²SCAN+rVV10 can give a metal moments that are too large, or that the real one lacks, and can choose the wrong order."], "caution": "The crystal's structure or ground state is in some doubt; see the notes after the results.", "structure": {"cell": {"a": 6.658, "b": 4.176, "c": 7.309, "beta": 108.07}, "sites": [["Na", "1a", 0, 0, 0], ["Na", "1e", 0.5, 0.5, 0], ["Ag", "1f", 0, 0.5, 0.5], ["U", "1g", 0.5, 0, 0.5], ["Se", "2m", 0.2574, 0, 0.7356], ["Se", "2n", 0.2574, 0.5, 0.2722]], "relaxed_in": "r²SCAN+rVV10", "starting_structure": "a calculated one from the Alexandria database"}, "values": {"filled_shells": {"Ag 4d": {"electrons_per_atom": 9.8, "centre_eV": -3.59, "lower_mark_eV": -4.3, "upper_mark_eV": -1.9}, "U 6d": {"electrons_per_atom": 2.5, "centre_eV": null, "lower_mark_eV": null, "upper_mark_eV": -1.8}, "U 5f": {"electrons_per_atom": 2.9, "centre_eV": -1.03, "lower_mark_eV": -2.3, "upper_mark_eV": -0.3}, "Se 4p": {"electrons_per_atom": 4.7, "centre_eV": -2.45, "lower_mark_eV": -4.1, "upper_mark_eV": -0.8}}, "states_at_the_fermi_level_per_eV_per_atom": 0.45, "mean_states_per_eV_per_atom_in_ranges_from_the_fermi_level": {"−1.5 to 0 eV": 0.64, "−0.3 to 0 eV": 0.49, "0 to 0.3 eV": 0.27, "0 to 1.5 eV": 0.55}, "shares_at_the_fermi_level_percent": {"Se 4p": 46, "U 5f": 39, "Ag 4d": 11, "U 6d": 2, "the rest": 2}, "states_at_the_fermi_level_per_eV_per_atom_of_its_element": {"Ag 4d": 0.38, "U 6d": 0.078, "U 5f": 1.4, "Se 4p": 0.41}}, "ground_state": {"method": "r²SCAN+rVV10", "program": "our DFT code", "energy_above_hull_meV_per_atom": 39, "magnetic_order": "antiferromagnetic", "kind_of_order_is_decided_in_this_method": false}, "notes_on_the_results": {"notes": ["Part of U 6d lies far down, among the s bands, which pull its lower mark down to −12.6 eV, and can pull its centre too, which comes out at −4.46 eV, so neither is given as a value.", "Within 1.5 eV of the Fermi level the density of states, per eV and atom and averaged over about 0.1 eV, is highest (1.91) at the upper end of that range. Within 1.5 eV of the Fermi level it is lowest (0.071) at +0.45 eV.", "The remaining notes are on the crystal's structure and ground state.", "The magnetic order is undecided, since the lowest states are too close to rank with confidence."]}, "run_times": {"this_property": ["Our DFT code, r²SCAN+rVV10 single point with density of states (16 atoms, 162 k-points, 800-point k-mesh for the density of states, spin-polarised): 4.3 min on 16 vCPUs (Intel Xeon)."]}}